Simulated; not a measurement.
{"material": "amorphous Ta₇₅Ti₁₅Ba₁₀ oxide", "nominal_atomic_percent": {"Ba": 3.05, "O": 69.47, "Ta": 22.9, "Ti": 4.58}, "how_its_cells_were_made": "The learned potential PET-MAD-S 1.6 cooled 6 melts of about 99 atoms (starting temperature 3800 to 4400 K) at 83 to 97 K/ps, with its pressure corrected to DFT's, to 45% of their starting temperature, and then to 300 K in a few ps. VASP, in r²SCAN+rVV10 without spin, then relaxed each glass's atoms and volume at 0 K. Springs kept the hot anions from pairing. So fast a quench leaves more disorder than a real glass has, and the composition may really crystallise or unmix.", "cells": 6, "density": {"method": "The volume that VASP's r²SCAN+rVV10 gave after the learned potential's quench.", "known_error": "It was 4% from the measured density (root mean square) in 45 oxide glasses and dense films.", "g_per_cm3": 6.95}, "thermal_conductivity": {"method": "Calculated by the harmonic theory of Allen and Feldman, in r²SCAN+rVV10 without spin, by our plane-wave PAW DFT code. That relaxed each cell's atoms again at its volume, to 0.003 eV/Å, and found its force constants by perturbation theory, at 500 eV and Γ. They were interpolated to 4×4×4 wavevectors, with the long-ranged forces of the Born charges. A mode's diffusivity sums its couplings to the others by the heat flux, and we gave that sum's delta function a Gaussian's standard deviation of 1.1 meV, which is four spacings of the lower half of the modes. The modes have Bose–Einstein statistics, and the structure is frozen at every temperature. Anharmonicity, the long free paths of sound waves, any electrons' heat and a film's interfaces are left out.", "known_error": "It usually reads low, and it failed its check on films. For about 55 bulk oxide glasses at room temperature, it gave a median 0.8 of the measured value, and 0.65 to 1.1 for eight in ten. About a quarter of those were measured as diffusivities, which we multiplied by our own heat capacities. For 19 oxide and nitride films the median was 0.8 too, but that range was 0.5 to 1.6, and it predicted the changes between one laboratory's films no better than assuming none. In–Zn and In–Ga–Zn oxides read 0.45 to 0.75, and no oxide of Hf or Zr could be checked. Other temperatures are nearly unchecked, and the cold values can be much lower still, as Si₃N₄'s was at 100 K.", "numerical_tests": "In tests on three to fourteen oxide cells each, other k-points, a higher cutoff or HSE06 moved the value at 300 K by under 2%. Twice the atoms moved Al₂O₃'s by 2%, and SiO₂'s by −1 ± 8%. VASP's force constants, with our own sum, agreed within 3% in two cells.", "cautions": ["Some of these results are doubtful; see the notes after them."], "at_300_k_w_per_m_k": 0.67, "its_standard_error_over_the_cells": 0.01, "by_cell_at_300_k_w_per_m_k": {"1": 0.733, "2": 0.63, "3": 0.653, "4": 0.665, "5": 0.683, "6": 0.657}, "thermal_diffusivity_at_300_k_mm2_per_s": 0.306, "by_temperature_w_per_m_k": {"100 K": 0.349, "150 K": 0.471, "200 K": 0.559, "250 K": 0.623, "300 K": 0.67, "400 K": 0.732, "500 K": 0.768, "600 K": 0.79}, "notes_on_the_results": {"cautions": ["In cell 5, some interpolated modes away from Γ are imaginary, and are left out."]}}, "minimum_thermal_conductivity": {"method": "Cahill and Pohl's formula, for comparison, with the speeds of sound from Voigt's averages of VASP's r²SCAN+rVV10 elastic constants. For those a learned potential proposed how the ions follow a strain.", "known_error": "For about 75 oxides and nitrides, the value at 300 K was a median 1.0 times the measured one, and 0.7 to 1.6 for eight in ten. Such cells' Young's moduli average about a fifth under the measured ones, so the speeds are probably a tenth low.", "longitudinal_and_transverse_speeds_km_per_s": [4.11, 2.22], "at_300_k_w_per_m_k": 0.76, "at_high_temperature_w_per_m_k": 0.82}, "thermodynamics": {"method": "Our harmonic sums over the same r²SCAN+rVV10 modes of our DFT code, at constant volume.", "known_error": "They weren't checked against measurements. They leave out anharmonicity, expansion, the glass transition and the configurational entropy.", "heat_capacity_j_per_g_k": {"100 K": 0.139, "150 K": 0.202, "200 K": 0.25, "250 K": 0.287, "300 K": 0.315, "400 K": 0.352, "500 K": 0.374, "600 K": 0.388}, "vibrational_entropy_at_300_k_j_per_k_and_mole_of_atoms": 20.8, "zero_point_energy_mev_per_atom": 70.4}, "vibrations": {"method": "Our sums over the same harmonic r²SCAN+rVV10 modes and Allen–Feldman diffusivities of our DFT code, with the cells pooled. A participation ratio is 1 where all atoms share a mode's energy equally.", "known_error": "They weren't checked against measurements. In four cells of various glasses, VASP's wavenumbers agreed within about 5 cm⁻¹ (root mean square). So small a cell describes the lowest band poorly, and overstates a localised mode's participation ratio.", "columns": ["per cent of the modes", "their mean diffusivity in mm²/s", "per cent of the conductivity at 300 K", "their mean participation ratio at Γ", "per cent of the infrared intensity at Γ, by the Born charges of every cell"], "by_wavenumber_per_cm": {"0 to 100": [12.1, 0.46, 24.3, 0.21, 1.0], "100 to 200": [17.4, 0.324, 23.8, 0.34, 5.2], "200 to 300": [15.8, 0.3, 18.5, 0.39, 13.2], "300 to 400": [13.7, 0.286, 13.7, 0.35, 14.2], "400 to 500": [11.8, 0.206, 7.4, 0.27, 13.2], "500 to 600": [8.5, 0.197, 4.3, 0.2, 19.0], "600 to 700": [8.7, 0.234, 4.2, 0.22, 22.1], "700 to 800": [3.7, 0.238, 1.5, 0.18, 6.5], "800 to 900": [4.2, 0.299, 1.6, 0.2, 3.0], "900 to 1000": [3.9, 0.168, 0.7, 0.12, 2.4], "1000 to 1100": [0.2, 0.03, 0.0, 0.06, 0.1]}}, "dielectric_response": {"method": "Perturbation theory in r²SCAN+rVV10 by our DFT code, on a shifted 2×2×2 mesh, with the ions' part from the harmonic modes at Γ. One soft mode can dominate that part in a cell, so these are medians over every cell.", "known_error": "These weren't themselves checked against measurements. In 356 oxide cells both constants were a median 2% above those of a method in VASP, whose static constant erred by about 25% against measured oxides. That one was 1.6 to 1.8 times too high for five of nine films with much La or Zr, and only 0.4 to 0.6 of the four highest measured constants, those of Nb₂O₅, SrTa₂O₆, LaLuO₃ and a bismuth borate.", "electronic_dielectric_constant": 4.31, "static_dielectric_constant": 21.7, "mean_born_charges_e": {"Ba": 2.92, "O": -2.51, "Ta": 6.21, "Ti": 5.07}}, "run_times": ["r²SCAN+rVV10 relaxation, perturbation theory with a field and Allen–Feldman sums in our DFT code, 6 runs (98 to 102 atoms): 556 to 741 s each on 16 vCPUs (AMD EPYC)."]}